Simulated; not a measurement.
{"formula": "C7H8O2S", "space_group": "P-1", "property": "relaxed structure and formation energy", "method": {"name": "r²SCAN+rVV10", "program": "dft", "known_error": "On molecular and organic crystals with hydrogen in our tests, none with a Hubbard U, it put 14 formation energies 0.1 eV per atom below their measured enthalpies, and made volumes 5% too small, on average. Its competing phases and elements may have used any of our builds. Put on one zero, their energies agreed within 0.13 meV per atom in nine of ten, but about one magnetic run in fifty ended in another state."}, "notes": ["The hull is built from a list of measured and predicted phases of these elements, in the same method. Most of those were relaxed by a learned potential and then loosely by DFT, which in a few left the potential's cell as it was.", "The formation energy leaves out zero-point energy, which matters with so much hydrogen.", "The cohesive energy is relative to free atoms, and not to free molecules.", "An organic compound can lie far above the hull and still keep, since its bonds change only over high barriers.", "The groups are judged by their atoms' distances, and leave out bonds to metals.", "A label such as C1 counts that element's sites, in the structure's order.", "The formation energy is relative to graphite, H₂ molecules, O₂ molecules and orthorhombic S₈.", "Our list of phases has no other structure of this formula, so none was compared.", "In a crystal of molecules, the gap in r²SCAN+rVV10 was typically 35 to 45% narrower than by G₀W₀ in our tests."], "values": {"formation_energy_eV_per_atom": -0.214, "energy_above_hull_meV_per_atom": 213, "cohesive_energy_eV_per_atom": 4.74, "band_gap_eV": 2.8, "gap_is_direct": false, "least_direct_gap_eV": 2.84, "density_g_per_cm3": 1.54, "volume_Å3_per_atom": 9.35, "magnetic_order": "none", "covalent_groups_of_non_metals_per_formula_unit": {"C7H8O2S": 1}, "dimensions_of_bonding": 0, "is_polar": false, "nearest_neighbours_Å": {"C–H": 1.08, "C–O": 1.23, "C–C": 1.37, "C–S": 1.7}, "neighbours": {"C1 and C4": "1 O at 1.23 to 1.34 Å and 2 C at 1.40 to 1.50 Å", "C2": "2 C at 1.40 and 1.44 Å (131° apart) and 1 S at 1.73 Å", "C3": "1 H at 1.08 Å and 2 C at 1.37 and 1.42 Å (C–C–C 112°)", "C5": "3 H at 1.09 Å and 1 C at 1.50 Å", "C6": "1 H at 1.08 Å, 1 C at 1.37 Å and 1 S at 1.70 Å (C–C–S 113°)", "C7": "3 H at 1.09 Å and 1 O at 1.43 Å", "H1, H2, H3, H4, H5, H6, H7 and H8": "1 C at 1.08 to 1.09 Å", "O1": "1 C at 1.23 Å", "O2": "2 C at 1.34 and 1.43 Å (116° apart)", "S": "2 C at 1.70 and 1.73 Å (92° apart)"}, "lowest_mixture_of_other_formulas": [{"formula": "H2O", "space_group": "R-3", "share_of_atoms": 0.333, "formation_energy_eV_per_atom": -1.067, "structure_is_from": "the Materials Project"}, {"formula": "C", "share_of_atoms": 0.333}, {"formula": "CH4", "space_group": "I-43m", "share_of_atoms": 0.278, "formation_energy_eV_per_atom": -0.258, "structure_is_from": "the Materials Project"}, {"formula": "S", "share_of_atoms": 0.056}], "energy_above_that_mixture_meV_per_atom": 213}, "measured": ["Measured at an unlisted temperature: a = 7.594 Å, b = 7.822 Å, c = 7.981 Å, α = 63.11°, β = 64.66° and γ = 89.64° (Blake et al., Acta Crystallographica B, 1999; COD 2105586). The relaxed volume is 9.4% smaller. In the measured cell, the relaxed fractional coordinates put every atom but H within 0.15 Å of its measured place, and every H within 0.40 Å. A measured place of H is often rough, above all where it was found with X-rays, which hardly see H and put it too near the atom that it is bonded to.", "Measured: volume 10.32 Å³/atom (293 K, diffraction)."], "structure": {"cell": {"a": 7.462, "b": 7.532, "c": 7.836, "alpha": 61.42, "beta": 63.9, "gamma": 89.05}, "sites": [["C", "2i", 0.0115, 0.2708, 0.0064], ["C", "2i", 0.0465, 0.7486, 0.1383], ["C", "2i", 0.0488, 0.7695, 0.427], ["C", "2i", 0.0682, 0.2403, 0.6717], ["C", "2i", 0.2353, 0.3063, 0.9406], ["C", "2i", 0.2481, 0.765, 0.3121], ["C", "2i", 0.3656, 0.2109, 0.412], ["H", "2i", -0.0078, 0.7753, 0.5766], ["H", "2i", 0.257, 0.3544, 0.0422], ["H", "2i", 0.2837, 0.1616, 0.9674], ["H", "2i", 0.2842, 0.0663, 0.4508], ["H", "2i", 0.3304, 0.4242, 0.764], ["H", "2i", 0.37, 0.3443, 0.2655], ["H", "2i", 0.3688, 0.7683, 0.3523], ["H", "2i", 0.522, 0.2049, 0.3809], ["O", "2i", 0.1199, 0.7401, 0.8213], ["O", "2i", 0.267, 0.2372, 0.5993], ["S", "2i", 0.2981, 0.7534, 0.0839]], "relaxed_in": "r²SCAN+rVV10", "before_relaxation": {"source": "a measured one from the Crystallography Open Database", "space_group": "P-1", "cell": {"a": 7.594, "b": 7.822, "c": 7.981, "alpha": 63.11, "beta": 64.66, "gamma": 89.64}, "sites": [["C", "2i", 0.003, 0.2646, 0.0141], ["C", "2i", 0.0523, 0.7481, 0.134], ["C", "2i", 0.0566, 0.7638, 0.4176], ["C", "2i", 0.0597, 0.2454, 0.6789], ["C", "2i", 0.2182, 0.2905, 0.9611], ["C", "2i", 0.2492, 0.7645, 0.3051], ["C", "2i", 0.3534, 0.2177, 0.4273], ["H", "2i", 0.011, 0.765, 0.535], ["H", "2i", 0.243, 0.305, 0.056], ["H", "2i", 0.269, 0.172, 0.968], ["H", "2i", 0.283, 0.091, 0.458], ["H", "2i", 0.293, 0.394, 0.826], ["H", "2i", 0.353, 0.319, 0.307], ["H", "2i", 0.359, 0.768, 0.34], ["H", "2i", 0.482, 0.216, 0.408], ["O", "2i", 0.1251, 0.7436, 0.8223], ["O", "2i", 0.2564, 0.2482, 0.606], ["S", "2i", 0.2981, 0.7554, 0.081]]}}, "notes_on_the_results": {"notes": ["DFT reaches this structure both by itself and after a learned potential has taken the relaxation's first steps. No distortion of lower symmetry was looked for, except any that an order of spins or orbitals brings, so the crystal may be unstable against one.", "Its volume ends 9% smaller than in the measured structure from which it began. The calculation leaves out thermal and zero-point expansion.", "The strongest bonds, judged by their lengths, form separate C₇H₈O₂S groups, and the shortest contact between those is H–H at 2.22 Å. Between atoms other than H it is C–O at 3.07 Å.", "No moments survive from a start with parallel spins.", "The band gap is indirect, from the zone-boundary point k = (0, 0.5, 0) to a point near k = (0.11, −0.14, 0.19). The least direct gap lies at a point near k = (0.09, −0.2, 0.25). Here k is in the reciprocal axes of the conventional cell."]}, "run_times": {"relaxation_and_ground_state": ["The learned potential PET-MAD, first guess at the structure, which DFT may not use (36 atoms): 23 s on 4 vCPUs (AMD EPYC).", "r²SCAN+rVV10 single point, 2 runs (36 atoms, 3×3×3 k-mesh, spin-polarised): 9 to 10 s each on 16 vCPUs (AMD EPYC).", "r²SCAN+rVV10 relaxation, 5 runs (36 atoms): from 7 s (3×3×3 k-mesh, 2 steps) to 20 s (3×3×3 k-mesh, 13 steps) on 16 vCPUs (AMD EPYC), summing to 73 s.", "r²SCAN+rVV10 single point with band energies, 3 runs (36 atoms, 3×3×3 k-mesh): from 6 s (bands at 30 k-points) to 11 s (bands at 126 k-points) on 16 vCPUs (AMD EPYC), summing to 27 s.", "Together these used 33 vCPU-minutes."]}}